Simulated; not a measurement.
{"formula": "SrNiSi", "space_group": "P2_13", "property": "band gap", "method": {"name": "HSE06, without phonons or spin–orbit coupling", "program": "dft", "known_error": "In our tests HSE06 closed several narrow gaps, of up to 0.3 eV, and an optical one of 0.75 eV. A zero can also be false where the real crystal has a lower symmetry."}, "structure": {"cell": {"a": 6.287}, "sites": [["Sr", "4a", 0.1105, 0.1105, 0.1105], ["Ni", "4a", 0.8431, 0.8431, 0.8431], ["Si", "4a", 0.4035, 0.4035, 0.4035]], "relaxed_in": "r²SCAN", "starting_structure": "a calculated one from the Open Quantum Materials Database"}, "values": {"band_gap_eV": 0.0}, "ground_state": {"method": "r²SCAN", "program": "dft", "energy_above_hull_meV_per_atom": 0, "band_gap_eV": 0.0, "magnetic_order": "none"}, "run_times": {"this_property": ["HSE06 single point with band energies (12 atoms, 54 k-points, bands at 4 k-points): 73 s on 16 vCPUs (AMD EPYC)."]}}